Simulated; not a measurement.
{"formula": "Ti4Ru5Ge", "space_group": "P4/mmm", "property": "Bader charges", "method": {"name": "r²SCAN, with Bader's analysis of the density", "program": "our DFT code", "known_error": "In our tests on over 100 crystals, our DFT code's and VASP's mean charges of an element differed by 0.01 e in the median, and by about 0.3 e at most, in perchlorates, where our DFT code's match a calculation with all the electrons."}, "notes": ["Sites are numbered by element in the order of the structure's list, and are given only where an element's atoms differ by 0.05 e or more.", "A Bader charge is not an oxidation state: in a salt it's usually smaller, and in an alloy it also counts how the atoms share the space.", "Our own script averages the atoms' charges, and gives any maximum of the density on a bond between two like atoms of a non-metal or metalloid to those atoms.", "Electrons between the atoms, as in an electride, count as an atom's unless the density has a maximum there."], "values": {"mean_charges_e": {"Ti": 1.46, "Ru": -1.22, "Ge": 0.25}, "charges_of_unlike_sites_e": {"Ru1": -1.45, "Ru2": -1.43, "Ru3": -0.89}, "mean_basin_volumes_Å3": {"Ti": 9.0, "Ru": 18.7, "Ge": 12.7}}, "structure": {"cell": {"a": 3.062, "c": 15.163}, "sites": [["Ti", "2g", 0, 0, 0.1009], ["Ti", "2g", 0, 0, 0.3033], ["Ru", "1c", 0.5, 0.5, 0], ["Ru", "2h", 0.5, 0.5, 0.2024], ["Ru", "2h", 0.5, 0.5, 0.404], ["Ge", "1b", 0, 0, 0.5]], "relaxed_in": "r²SCAN", "starting_structure": "a calculated one from the Alexandria database"}, "ground_state": {"method": "r²SCAN", "program": "our DFT code", "energy_above_hull_meV_per_atom": 67, "magnetic_order": "none"}, "run_times": {"this_property": ["Our DFT code, r²SCAN single point with Bader charges (10 atoms, 676 k-points): 27 s on 4 vCPUs (AMD EPYC)."]}}